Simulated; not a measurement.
{"formula": "Ba2BiSbO6", "space_group": "C2/m", "property": "dielectric response", "method": {"name": "r²SCAN perturbation theory, at 0 K", "program": "dft", "known_error": "In our tests of r²SCAN on salts of Pb or Bi, without spin–orbit coupling, the static permittivity was typically 17% from the measured one and up to 68% (12 crystals), and no electronic permittivity under 10 was compared with a measurement."}, "notes": ["The indices and the reflectance, at normal incidence, hold well below the gap and above the vibrations, and the polarisability is by Clausius and Mossotti's relation. A single permittivity is a mean over directions, and the single index and the reflectance follow from the mean electronic permittivity. The principal indices are listed lowest first, and the birefringence is their spread.", "Tensors have x along a and y in the plane of a and b, and a Born tensor is that of the atom at its site's listed position, with a row for each direction of the field. An element's sites are numbered in the structure's order.", "The listed frequencies are harmonic, at Γ and transverse, with each degenerate set given once. Stability away from Γ wasn't calculated.", "The remaining notes are on the crystal's structure and ground state.", "With spin–orbit coupling a gap in r²SCAN is usually too narrow, so it needn't be nearer the real one than the gap without."], "structure": {"cell": {"a": 10.466, "b": 6.041, "c": 6.094, "beta": 125.32}, "sites": [["Ba", "4i", 0.2489, 0, 0.7459], ["Bi", "2a", 0, 0, 0], ["Sb", "2d", 0, 0.5, 0.5], ["O", "4i", 0.2692, 0, 0.2142], ["O", "8j", 0.0293, 0.2667, 0.2998]], "relaxed_in": "r²SCAN", "starting_structure": "a measured one from the Crystallography Open Database"}, "values": {"static_permittivity": 30.0, "electronic_permittivity": 4.9, "ionic_permittivity": 25.1, "refractive_index": 2.21, "principal_refractive_indices": [2.205, 2.206, 2.232], "birefringence": 0.028, "reflectance_below_the_gap": 0.143, "electronic_polarisability_Å3_per_formula_unit": 21.2, "static_permittivity_tensor": [[28.7, 0, 1.2], [0, 32.4, 0], [1.2, 0, 28.8]], "electronic_permittivity_tensor": [[4.88, 0, -0.04], [0, 4.86, 0], [-0.04, 0, 4.97]], "born_charges_e": [{"site": "Ba", "mean": 2.74, "tensor": [[2.71, 0, -0.09], [0, 2.71, 0], [-0.06, 0, 2.79]]}, {"site": "Bi", "mean": 4.88, "tensor": [[4.86, 0, -0.22], [0, 4.74, 0], [0.14, 0, 5.04]]}, {"site": "Sb", "mean": 5.77, "tensor": [[5.79, 0, 0.51], [0, 5.82, 0], [-0.5, 0, 5.71]]}, {"site": "O1", "mean": -2.69, "tensor": [[-3.39, 0, -1.11], [0, -1.85, 0], [-1.07, 0, -2.84]]}, {"site": "O2", "mean": -2.69, "tensor": [[-2.32, 0.72, 0.53], [0.69, -3.07, -0.95], [0.65, -0.92, -2.66]]}], "infrared_active_frequencies_cm-1": [102, 106, 115, 141, 141, 148, 207, 218, 249, 301, 305, 311, 504, 506, 513], "permittivity_that_each_adds": [3.11, 1.73, 0.47, 4.39, 4.95, 5.36, 0.03, 0.07, 0.05, 0.89, 0.97, 1.11, 0.68, 0.65, 0.61], "other_optical_frequencies_cm-1": [44, 49, 101, 101, 106, 152, 335, 340, 353, 525, 525, 684], "highest_polar_longitudinal_frequency_cm-1": 650}, "ground_state": {"method": "r²SCAN", "program": "dft", "energy_above_hull_meV_per_atom": 0, "magnetic_order": "none"}, "notes_on_the_results": {"notes": ["Of the 25.1 that the ions add to the mean permittivity, 5.36 comes from the vibration at 148 cm⁻¹ (kinetic energy 44% O, 35% Bi and 18% Sb), 4.95 from that at 141 cm⁻¹ (47% Bi, 40% O and 13% Sb) and 4.39 from that at 141 cm⁻¹ (53% Bi and 37% O). The lowest vibration that adds 0.1 or more is at 102 cm⁻¹ (59% Ba, 16% O, 14% Bi and 10% Sb), and adds 3.11. The polar vibrations' mean frequency, weighted by what each adds and taken over inverse squares, is 142 cm⁻¹.", "The lowest optical vibration's kinetic energy is 100% O, and the highest one's 100% O.", "The structure's symmetry forbids piezoelectricity.", "The remaining notes are on the crystal's structure and ground state.", "Without spin–orbit coupling, a wide gap in r²SCAN of an oxide of Bi is typically within about 10% of the measured edge of absorption."]}, "run_times": {"this_property": ["r²SCAN DFPT Γ-point phonons, permittivity and Born charges with their ground state (10 atoms, 4×4×4 k-mesh, 4×4×4 k-mesh for the field's response in a reduced basis): 3.5 min on 16 vCPUs (AMD EPYC)."]}}